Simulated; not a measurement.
{"formula": "VSb2O5", "space_group": "Pnma", "property": "refractive index and optical absorption", "method": {"name": "r²SCAN+U by independent particles, moved to HSE06's gap, without excitons, local fields, phonons or spin–orbit coupling", "program": "dft", "known_error": "We have no test on magnets, and in our tests on 54 other crystals with direct gaps over 1.2 eV, it missed the refractive index measured below the gap by 3% on average."}, "notes": ["In a magnet one shift for all transitions is crude, and those within an ion's own shell, which colour many such crystals, are missing. If p, d or f levels of Sb form a band edge, spin–orbit coupling mixes them, which can brighten a weak or forbidden transition, though not one that parity forbids.", "The onsets share the error of HSE06's gap. In our tests on seven magnetic oxides of Ti or V, HSE06's gap was 0.9 to 2.2 eV wider than the measured one.", "The remaining notes are on the crystal's structure and ground state.", "r²SCAN+U can choose the wrong magnetic order, or give one to a crystal that really has none.", "A U can give moments to a compound with one d electron that really has none, as it does the metal SrVO₃, and VO₂, whose ions really pair."], "values": {"refractive_index_at_long_wavelengths": 2.09, "electronic_permittivity": 4.35, "refractive_index_at_589_nm": 2.15, "refractive_index_at_589_nm_by_polarisation": {"along a": 2.16, "along b": 2.13, "along c": 2.16}, "birefringence_at_long_wavelengths": 0.03, "birefringence_at_589_nm": 0.028, "abbe_number": 24, "onset_of_direct_absorption_at_1_per_μm_eV": 3.73, "onset_above_band_gap_eV": 0.11, "onset_of_direct_absorption_at_10_per_μm_eV": 4.78, "direct_absorption_at_589_nm_per_μm": 0, "efficiency_of_an_ideal_solar_cell_0.5_μm_thick_by_direct_absorption_percent": 0.5}, "structure": {"cell": {"a": 5.511, "b": 17.935, "c": 4.875}, "sites": [["V", "4c", 0.1723, 0.25, 0.1208], ["Sb", "8d", 0.1777, 0.5891, 0.9678], ["O", "4c", 0.1586, 0.25, 0.7936], ["O", "8d", 0.0763, 0.6787, 0.7426], ["O", "8d", 0.1342, 0.0439, 0.1604]], "relaxed_in": "r²SCAN+U (U = 1 eV on V)", "starting_structure": "a measured one from the Crystallography Open Database"}, "ground_state": {"method": "r²SCAN+U", "program": "dft", "energy_above_hull_meV_per_atom": 15, "magnetic_order": "antiferromagnetic"}, "notes_on_the_results": {"notes": ["Every transition is moved up by 1.19 eV, which makes the least direct gap 3.68 eV, as in HSE06. The band gap in HSE06 is 3.62 eV, and without phonons nothing is absorbed between the two.", "The transition across r²SCAN+U's least direct gap is weak: its Kane energy 2|p|²/m is 0.03 eV, as a mean over polarisations (0.07 along a, 0.01 along b and 0.03 along c). That is summed over the 3 transitions within about 0.03 eV of the lowest. The first transition at that point whose mean Kane energy is 1 eV or more lies 1.61 eV higher.", "The polarisations' onsets lie close together: their spread, from where one reaches 1 per μm to where all do, is 0.06 eV.", "Up to 11 eV, the mean ε₂, smoothed, has peaks of 0.36 at 3.9 eV and 7.2 at 8.3 eV."]}, "run_times": {"this_property": ["HSE06 single point with band energies (64 atoms, 9 k-points, bands at 3 k-points, spin-polarised): 2.3 min on 32 vCPUs (AMD EPYC).", "r²SCAN+U single point with independent-particle optics (64 atoms, 48 k-points, 240 empty bands, spin-polarised): 86 min on 32 vCPUs (AMD EPYC).", "r²SCAN+U single point with independent-particle optics (64 atoms, 48 k-points, 1 k-point for the optics, 132 empty bands, spin-polarised): 3.0 min on 16 vCPUs (AMD EPYC).", "Together these used 48 vCPU-hours."]}}